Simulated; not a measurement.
{"formula": "SrCa2P2", "space_group": "P-3m1", "property": "surface energy and band edges", "of": {"face": "(0 1 -1 1)", "termination": "half a plane of SrCa2, with P at 1.55 Å beneath it as cut"}, "method": {"name": "r²SCAN+rVV10 on a slab", "program": "dft"}, "notes": ["The cut leaves half of one plane on each side, and a face that ends in a whole plane can have very different values.", "The cut breaks 10.1 Ca–P (2.83 to 2.99 Å) and 7.6 Sr–P (3.26 Å) bonds per nm², for the two new faces together.", "The slab is bare and stoichiometric. A learned potential (PET-OMat) chose its cut and starting positions, from which r²SCAN+rVV10 relaxed it, with its middle held.", "The remaining notes are on the crystal's structure and ground state.", "The gap in r²SCAN+rVV10 is typically 20 to 30% too narrow, by our tests."], "caution": "Some of these results are doubtful; see the notes after them.", "structure": {"cell": {"a": 4.689, "c": 7.435}, "sites": [["Sr", "1a", 0, 0, 0], ["Ca", "2d", "1/3", "2/3", 0.3532], ["P", "2d", "1/3", "2/3", 0.7555]], "relaxed_in": "r²SCAN+rVV10", "starting_structure": "a calculated one from the Alexandria database", "slab": {"atoms": 40, "thickness_A": 14.3, "surface_cell": {"a": 4.69, "b": 16.94, "gamma": 90.0}}}, "values": {"surface_energy_J_per_m2": null, "ionisation_energy_eV": null, "electron_affinity_eV": null}, "ground_state": {"method": "r²SCAN+rVV10", "program": "dft", "energy_above_hull_meV_per_atom": 0, "magnetic_order": "none"}, "notes_on_the_results": {"notes": ["More than 3.5 Å below the face, neighbouring atoms move 0.7 Å against each other as the slab relaxes, so it may no longer be a piece of this crystal. So its figures are unreliable, and none is given as a value."], "on_the_method": {"known_error": "None applies, since it gives no value."}}, "run_times": {"this_property": ["The learned potential PET-OMat, first guess at the structure, which DFT may not use (5 atoms): 7 s on 4 vCPUs (Intel Xeon).", "The learned potential PET-OMat, screening and relaxations of candidate slabs, 3 runs (at most 128 atoms): from 22 s (1 face) to 2.5 min (12 faces) on 16 vCPUs (Intel Xeon), summing to 3.5 min.", "r²SCAN+rVV10 relaxation in a fixed cell (10 atoms, 16 k-points, cell with vacuum, 4 steps): 18 s on 4 vCPUs (AMD EPYC).", "r²SCAN+rVV10 relaxation in a fixed cell, 4 runs (cell with vacuum): from 7 s (15 atoms, 16 k-points, 2 steps) to 18 s (40 atoms, 4 k-points, 4 steps) on 16 vCPUs (AMD EPYC), summing to 53 s.", "r²SCAN+rVV10 single point, 7 runs: from 6 s (5 atoms, 100 k-points) to 16 s (20 atoms, 9 k-points, cell with vacuum) on 4 vCPUs (AMD EPYC), summing to 78 s.", "r²SCAN+rVV10 single point, 3 runs (cell with vacuum): from 10 s (20 atoms, 15 k-points) to 34 s (40 atoms, 10 k-points) on 16 vCPUs (AMD EPYC), summing to 58 s.", "r²SCAN+rVV10 single point with band energies, 2 runs (cell with vacuum): 5 s (15 atoms, 25 k-points, bands at 12 k-points) and 31 s (30 atoms, 15 k-points, bands at 26 k-points) on 16 vCPUs (AMD EPYC).", "r²SCAN+rVV10 single point with band energies (5 atoms, 75 k-points, bands at 1 k-point): 8 s on 4 vCPUs (AMD EPYC).", "HSE06 single point with band energies (5 atoms, 75 k-points, bands at 4 k-points): 12 s on 16 vCPUs (AMD EPYC).", "HSE06 single point, 2 runs (9 k-points, cell with vacuum): 8 s (10 atoms) and 26 s (20 atoms) on 16 vCPUs (AMD EPYC).", "Together these used 1.9 vCPU-hours.", "These runs were for 3 cuts of its faces together."]}}